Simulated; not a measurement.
{"formula": "BaAgSb", "space_group": "P6_3/mmc", "property": "infrared spectrum", "method": {"name": "r²SCAN+rVV10, from the harmonic vibrations at Γ and the Born charges, with the response to a field in r²SCAN", "program": "dft", "known_error": "In our tests of r²SCAN on 200 measured infrared and Raman lines of 41 crystals, half of the frequencies were within 1.6% and nine in ten within 7%, soft ones worst, but no intensity was compared with a measurement."}, "notes": ["By symmetry, the optical modes are 2E2g, seen in Raman spectra alone; 2A2u + 2E1u, seen in infrared spectra alone; and 2B1g + B2u + E2u, seen in neither.", "The lines are at their harmonic, transverse frequencies. Stability away from Γ wasn't calculated. Intensities are areas, averaged over directions and for a mole of the formula as it's written. A relative one has the largest as 100, and is null where symmetry forbids the line. Brackets give the direction of the field that is absorbed. Only the main shares of the kinetic energy are given. A line with no motion named may still stretch bonds.", "The remaining notes are on the crystal's structure and ground state.", "With spin–orbit coupling a gap in r²SCAN+rVV10 is usually too narrow, so it needn't be nearer the real one than the gap without."], "caution": "Some of these results are doubtful; see the notes after them.", "values": {"infrared_active_lines": 4, "strongest_line_cm-1": null}, "structure": {"cell": {"a": 4.843, "c": 9.202}, "sites": [["Ba", "2a", 0, 0, 0], ["Ag", "2c", "1/3", "2/3", 0.25], ["Sb", "2d", "1/3", "2/3", 0.75]], "relaxed_in": "r²SCAN+rVV10", "starting_structure": "a calculated one from the Materials Project"}, "ground_state": {"method": "r²SCAN+rVV10", "program": "dft", "energy_above_hull_meV_per_atom": 0, "magnetic_order": "none"}, "notes_on_the_results": {"notes": ["In r²SCAN+rVV10 the gap is only 0.26 eV, under the 0.3 eV that we ask of an infrared spectrum. So the spectrum's numbers are only as calculated, and none but the number of lines counts as a value.", "The Born charges, as means over directions and each element's atoms, are 2.61 for Ba, 0.62 for Ag and −3.23 for Sb.", "Spin–orbit coupling more than halves the gap in r²SCAN+rVV10, so these values, which leave it out, may be far off.", "The remaining notes are on the crystal's structure and ground state.", "In r²SCAN+rVV10, a gap as narrow as this crystal's is often half the real one, or less."]}, "run_times": {"this_property": ["r²SCAN+rVV10 finite-difference Γ-point phonons with their ground state (6 atoms, 256 k-points): 33 s on 16 vCPUs (AMD EPYC).", "r²SCAN DFPT permittivity and Born charges with their ground state (6 atoms, 256 k-points, 256-point k-mesh for the density and further k-points of its own for the field's response): 36 s on 16 vCPUs (AMD EPYC).", "Together these used 18 vCPU-minutes."]}}